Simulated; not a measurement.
{"formula": "CaIn", "space_group": "I4/mmm", "property": "plasma frequency and Fermi velocity", "method": {"name": "r²SCAN", "program": "The DFT code and BoltzTraP2 26.3.1", "known_error": "In our tests on 28 metals, its plasma frequencies missed the measured ones by 13% in the median and were mostly too high, most of all in the magnets Fe and FeSn, at 1.7 and 2.6 times the measured."}, "notes": ["BoltzTraP2 interpolated the bands from 102 irreducible k-points. The sums over the Fermi surface are at 300 K, without spin–orbit coupling. The plasma frequency is Drude's, unscreened. All electrons are taken to have one mean free path λ, which isn't calculated. Correlations that make electrons heavier are left out."], "values": {"plasma_frequency_eV": 4.0, "rms_fermi_velocity_1e5_m_per_s": 6.58, "resistivity_times_mean_free_path_1e-16_ohm_m2": 21.3, "lowest_plasma_frequency_eV": 2.87, "highest_plasma_frequency_eV": 5.61, "resistivity_times_mean_free_path_along_best_axis_1e-16_ohm_m2": 10.9, "resistivity_times_mean_free_path_along_worst_axis_1e-16_ohm_m2": 40.5}, "structure": {"cell": {"a": 7.36, "c": 8.34}, "sites": [["Ca", "4d", 0, 0.5, 0.25], ["Ca", "4e", 0, 0, 0.2077], ["In", "8h", 0.2822, 0.2822, 0]], "relaxed_in": "r²SCAN", "starting_structure": "a calculated one from the Materials Project"}, "ground_state": {"method": "r²SCAN", "program": "dft", "energy_above_hull_meV_per_atom": 0, "magnetic_order": "none"}, "notes_on_the_results": {"notes": ["The plasma frequency is 2.87 eV in the ab plane and 5.61 along c, with a root mean square of 4.00.", "The resistivity times λ is 40.5 × 10⁻¹⁶ Ω m² in the ab plane and 10.9 along c, with a harmonic mean of 21.3."]}, "run_times": {"this_property": ["r²SCAN single point with band energies, 2 runs (8 atoms, 192 k-points): 9 s (bands at 40 k-points) and 25 s (bands at 102 k-points) on 4 vCPUs.", "r²SCAN single point with band energies (8 atoms, 192 k-points, bands at 320 k-points): 12 s on 16 vCPUs (AMD EPYC).", "BoltzTraP2, band interpolation and Boltzmann transport, 2 runs (8 atoms): 3 s (4 bands, 40 irreducible k-points) and 4 s (5 bands, 102 irreducible k-points) on 4 vCPUs (AMD EPYC).", "Together these used 5.9 vCPU-minutes."]}}